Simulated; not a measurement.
{"formula": "YbU4N5", "space_group": "R-3m", "property": "relaxed structure and formation energy", "method": {"name": "r²SCAN", "program": "dft", "known_error": "On compounds of Pa to Cm in our tests, with or without rVV10, it missed over 50 measured formation enthalpies by 0.07 to 0.08 eV per atom and 147 volumes by 2.2% on average. Its competing phases and elements may have used any of our builds. Put on one zero, their energies agreed within 0.13 meV per atom in nine of ten, but about one magnetic run in fifty ended in another state."}, "notes": ["A learned potential took the relaxation's first steps, and DFT finished it. No distortion of lower symmetry was looked for, except any that an order of spins or orbitals brings, so the crystal may be unstable against one.", "The values with spin–orbit coupling rest on a further run, with no atom moved and the spins started along c. All the others leave it out. With Pa to Cm we haven't tested the coupling's effect on the formation energy against measurement, and it can differ much between functionals and between programs.", "The hull is built from a list of measured and predicted phases of these elements, in the same method. Most of those were relaxed by a learned potential and then loosely by DFT, which in a few left the potential's cell as it was.", "In our tests the cohesive energies of Th to Cm missed by up to 1 eV per atom.", "The states at the Fermi level are averaged over about 0.1 eV.", "A label such as U1 counts that element's sites, in the structure's order.", "The formation energy is relative to fcc Yb, α-U and N₂ molecules.", "Our list of phases has no other structure of this formula, so none was compared.", "r²SCAN binds trivalent Yb too weakly, by about 0.6 eV for each Yb atom beyond its usual error, and divalent YbCl₂ by 0.4, in our tests against measurement. It also puts Yb's filled 4f levels too high, which narrows the gap of a compound of divalent Yb or closes it.", "A partly filled 5f shell has several states in r²SCAN, and a calculation can end in one that is up to 0.1 eV per atom above the lowest, with another gap and another ranking of the magnetic orders. In our tests, r²SCAN's volumes for metals with moments on uranium ran from 4% too small to 7% too large. In our tests against measurement, r²SCAN bound U₂N₃ too strongly, by 0.12 to 0.15 eV per atom, though it had UN's formation energy right.", "The moments on uranium are the spins alone, without the orbital moment, which opposes the spin and is usually as large or larger. The real moments on uranium, and their order, may be quite different, and in many such metals they vanish.", "Uranium has no stable isotope, so this crystal is radioactive.", "DFT can miss strong correlation in the 5f bands of uranium, so the real states at the Fermi level may be quite different.", "r²SCAN can give a metal moments that are too large, or that the real one lacks, and can choose the wrong order."], "caution": "Some of these results are doubtful; see the notes after them.", "values": {"formation_energy_eV_per_atom": -1.563, "energy_above_hull_meV_per_atom": 10, "cohesive_energy_eV_per_atom": 6.35, "band_gap_eV": 0.0, "states_at_fermi_level_per_eV_per_atom": 0.88, "unenhanced_sommerfeld_coefficient_mJ_per_K2_per_mol_of_atoms": 2.08, "density_g_per_cm3": 13.55, "volume_Å3_per_atom": 14.65, "magnetic_order": "ferrimagnetic", "kind_of_order_is_decided_in_this_method": false, "net_moment_μB_per_formula_unit": 0.38, "formation_energy_with_spin_orbit_eV_per_atom": -1.607, "band_gap_with_spin_orbit_eV": 0.0, "states_at_fermi_level_with_spin_orbit_per_eV_per_atom": 1.08, "dimensions_of_bonding": 3, "is_polar": false, "nearest_neighbours_Å": {"U–N": 2.42, "Yb–N": 2.45}, "neighbours": {"Yb": "6 N at 2.45 Å, 6 Yb at 3.42 Å and 6 U at 3.47 Å [YbN₆ octahedron]", "U1": "6 N at 2.46 Å and 12 U (6 at 3.42, 3 at 3.53 and 3 at 3.54 Å) [UN₆ octahedron]", "U2": "6 N (3 at 2.42 and 3 at 2.45 Å), 9 U (6 at 3.42 and 3 at 3.53 Å) and 3 Yb at 3.47 Å [UN₆ octahedron]", "N1": "6 U at 2.46 Å", "N2": "6 U (3 at 2.45 and 3 at 2.46 Å)", "N3": "3 U at 2.42 Å and 3 Yb at 2.45 Å"}, "lowest_mixture_of_other_formulas": [{"formula": "UN", "space_group": "R-3m", "share_of_atoms": 0.733, "formation_energy_eV_per_atom": -1.516, "structure_is_from": "the Materials Project"}, {"formula": "Yb3UN4", "space_group": "I4/mmm", "share_of_atoms": 0.267, "formation_energy_eV_per_atom": -1.729, "structure_is_by_analogy": true}], "energy_above_that_mixture_meV_per_atom": 10}, "structure": {"cell": {"a": 3.418, "c": 43.443}, "sites": [["Yb", "3a", 0, 0, 0], ["U", "6c", 0, 0, 0.2005], ["U", "6c", 0, 0, 0.399], ["N", "3b", 0, 0, 0.5], ["N", "6c", 0, 0, 0.099], ["N", "6c", 0, 0, 0.2998]], "relaxed_in": "r²SCAN", "before_relaxation": {"source": "a guess, made by putting other elements into another crystal's structure, and relaxing or resizing it with learned potentials", "space_group": "R-3m", "cell": {"a": 3.438, "c": 42.409}, "sites": [["Yb", "3a", 0, 0, 0], ["U", "6c", 0, 0, 0.1996], ["U", "6c", 0, 0, 0.4003], ["N", "3b", 0, 0, 0.5], ["N", "6c", 0, 0, 0.0997], ["N", "6c", 0, 0, 0.2991]]}}, "notes_on_the_results": {"notes": ["Through its 6 N, Yb shares edges with 6 Yb and 6 U, and corners with 6 U. Through its 6 N, U1 shares edges with 12 U, and corners with 6 U (U–N–U 180°). Through its 6 N, U2 shares edges with 3 Yb and 9 U, and corners with 3 Yb and 3 U (U–N–U 180°).", "The relaxed crystal is itself among the listed phases, one built by analogy with a form of CeU₄N₅.", "The magnetic order is undecided, since the lowest states are too close to rank with confidence.", "Spin–orbit coupling's change in the states at the Fermi level is so large that it may come from a sharp peak in the density of states, and is then unreliable."]}, "run_times": {"relaxation_and_ground_state": ["The learned potential PET-OMat, first guess at the structure, which DFT may not use (10 atoms): 6 s on 4 vCPUs (AMD EPYC).", "r²SCAN single point, 18 runs: from 9 s (10 atoms, 200 k-points, light settings) to 42 s (10 atoms, 200 k-points, spin-polarised, light settings) on 4 vCPUs (Intel Xeon), summing to 7.9 min.", "r²SCAN single point, 11 runs (spin-polarised): from 12 s to 53 s (both of those: 20 atoms, 100 k-points, light settings) on 16 vCPUs (Intel Xeon), summing to 4.5 min.", "r²SCAN relaxation, 4 runs (spin-polarised): from 4.2 min (10 atoms, 361 k-points, 10 steps) to 51 min (20 atoms, 169 k-points, 7 steps) on 16 vCPUs (Intel Xeon), summing to 1.9 h.", "r²SCAN relaxation (20 atoms, 144 k-points, spin-polarised, 8 steps): 54 min on 32 vCPUs (Intel Xeon).", "r²SCAN relaxation, with its SCF unconverged, 4 runs (spin-polarised): from 3.5 min (10 atoms, 289 k-points, 1 step) to 6.1 min (20 atoms, 144 k-points) on 16 vCPUs (Intel Xeon), summing to 17 min.", "r²SCAN single point with band energies (10 atoms, 784 k-points, bands at 165 k-points, spin-polarised): 43 s on 16 vCPUs (Intel Xeon).", "r²SCAN single point with density of states (10 atoms, 169 k-points, 1,352-point k-mesh for the density of states, spin-polarised): 22 s on 16 vCPUs (Intel Xeon).", "r²SCAN+SOC single point with density of states (10 atoms, 169 k-points, 1,352-point k-mesh for the density of states): 70 s on 16 vCPUs (Intel Xeon).", "Together these used 66 vCPU-hours."]}}